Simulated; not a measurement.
{"formula": "BiVO4", "space_group": "I4_1/a", "property": "permittivity and refractive index", "units": {}, "notes": ["The starting structure is a calculated one from the Materials Project, with 12 atoms in the primitive cell.", "The ground states with a U are in PBE+U (U = 2.4 eV on V).", "A method without structure_from relaxed the crystal itself. Its time sums all of its runs on this crystal, with any search of magnetic orders. A method with structure_from starts from that ground state, whose runs its time leaves out, and so does one with relaxed_again_from, which then relaxes the crystal by its own method. Runs on elements and free atoms, which many crystals share, are mostly left out too. Machines differ, so like runs' times can differ severalfold. K-points are counted before symmetry."], "notes_on_several_methods": [{"methods": ["B3LYP", "HSE06", "HSE06+D3", "HSEsol", "PBE0", "r²SCAN0", "r²SCANh"], "note": "The force constants come from a coarser k-mesh than usual, and are corrected by the change that r²SCAN shows between the two."}, {"methods": ["B3LYP", "HSE06", "HSE06+D3", "HSEsol", "PBE0", "r²SCAN0", "r²SCANh"], "note": "Those differ slightly, which adds to the error of any difference between the runs, and can by itself fail a check."}], "caution": "Some of these results are doubtful; see the notes after them.", "calculated": {"the local density approximation": [{"method": "LDA", "program": "our DFT code", "structure_from": "LDA", "calculation": "the dielectric response", "qualified_as": {"refractive index": "of the electrons alone, at long wavelengths", "birefringence": "of the electrons alone, at long wavelengths; in size"}, "caution": "Some of these results are doubtful; see the notes after them.", "values": {"static permittivity": 43.2, "electronic permittivity": 7.32, "refractive index": 2.71, "birefringence": 0.231}, "details": {"static permittivity": "a mean over directions, with 42.9 along a and 43.8 along c of the calculated I4_1/a cell", "electronic permittivity": "a mean over directions, with 7.73 along a and 6.5 along c of the calculated I4_1/a cell", "refractive index": "a mean over directions, with 2.78 along a and 2.55 along c of the calculated I4_1/a cell"}, "vCPU_hours": 0.26, "longest_run": "Our DFT code, LDA DFPT Γ-point phonons, permittivity and Born charges with their ground state (12 atoms, 128 k-points, 128-point k-mesh for the density and further k-points of its own for the field's response): 58 s on 16 vCPUs (Intel Xeon)", "notes_on_the_results": {"notes": ["The k-mesh may be coarse for the vibrations. It wasn't refined further, since a small error in their forces would change the static permittivity by under 4%."]}}], "GGAs": [{"method": "BLYP", "program": "our DFT code", "structure_from": "BLYP", "calculation": "the dielectric response", "qualified_as": {"refractive index": "of the electrons alone, at long wavelengths", "birefringence": "of the electrons alone, at long wavelengths; in size"}, "caution": "Some of these results are doubtful; see the notes after them.", "values": {"electronic permittivity": 6.77, "refractive index": 2.6, "birefringence": 0.216}, "details": {"electronic permittivity": "a mean over directions, with 7.14 along a and 6.03 along c of the calculated I4_1/a cell", "refractive index": "a mean over directions, with 2.67 along a and 2.46 along c of the calculated I4_1/a cell"}, "vCPU_hours": 0.23, "longest_run": "Our DFT code, BLYP DFPT Γ-point phonons with their ground state (12 atoms, 432 k-points): 28 s on 16 vCPUs (AMD EPYC)", "notes_on_the_results": {"notes": ["The static permittivity is too unsure to count as a result. It rests on a polar vibration so soft, at 29 cm⁻¹, that a small error in the forces would change it by more than a fifth."]}}, {"method": "PBE", "program": "our DFT code", "structure_from": "PBE", "calculation": "the dielectric response", "qualified_as": {"refractive index": "of the electrons alone, at long wavelengths", "birefringence": "of the electrons alone, at long wavelengths; in size"}, "values": {"static permittivity": 84.5, "electronic permittivity": 6.95, "refractive index": 2.64, "birefringence": 0.216}, "details": {"static permittivity": "a mean over directions, with 71.3 along a and 111 along c of the calculated I4_1/a cell", "electronic permittivity": "a mean over directions, with 7.33 along a and 6.2 along c of the calculated I4_1/a cell", "refractive index": "a mean over directions, with 2.71 along a and 2.49 along c of the calculated I4_1/a cell"}, "vCPU_hours": 0.29, "longest_run": "Our DFT code, PBE DFPT Γ-point phonons, permittivity and Born charges with their ground state (12 atoms, 128 k-points, 128-point k-mesh for the field's response in a reduced basis): 65 s on 16 vCPUs (AMD EPYC)"}, {"method": "PBEsol", "program": "our DFT code", "structure_from": "PBEsol", "calculation": "the dielectric response", "qualified_as": {"refractive index": "of the electrons alone, at long wavelengths", "birefringence": "of the electrons alone, at long wavelengths; in size"}, "values": {"static permittivity": 52.9, "electronic permittivity": 7.2, "refractive index": 2.68, "birefringence": 0.224}, "details": {"static permittivity": "a mean over directions, with 50.9 along a and 56.9 along c of the calculated I4_1/a cell", "electronic permittivity": "a mean over directions, with 7.6 along a and 6.41 along c of the calculated I4_1/a cell", "refractive index": "a mean over directions, with 2.76 along a and 2.53 along c of the calculated I4_1/a cell"}, "vCPU_hours": 0.31, "longest_run": "Our DFT code, PBEsol DFPT Γ-point phonons with their ground state (12 atoms, 432 k-points): 56 s on 16 vCPUs (Intel Xeon)"}, {"method": "revPBE", "program": "our DFT code", "structure_from": "revPBE", "calculation": "the dielectric response", "qualified_as": {"refractive index": "of the electrons alone, at long wavelengths", "birefringence": "of the electrons alone, at long wavelengths; in size"}, "caution": "Some of these results are doubtful; see the notes after them.", "values": {"electronic permittivity": 6.85, "refractive index": 2.62, "birefringence": 0.217}, "details": {"electronic permittivity": "a mean over directions, with 7.22 along a and 6.1 along c of the calculated I4_1/a cell", "refractive index": "a mean over directions, with 2.69 along a and 2.47 along c of the calculated I4_1/a cell"}, "vCPU_hours": 0.36, "longest_run": "Our DFT code, revPBE DFPT Γ-point phonons with their ground state (12 atoms, 432 k-points): 46 s on 16 vCPUs (Intel Xeon)", "notes_on_the_results": {"notes": ["The static permittivity is too unsure to count as a result. A polar vibration, at 25 cm⁻¹, is too near zero to tell whether the crystal would distort, since for such a vibration a real frequency under 27 cm⁻¹ can't be told from an imaginary one."]}}, {"method": "RPBE", "program": "our DFT code", "structure_from": "RPBE", "calculation": "the dielectric response", "qualified_as": {"refractive index": "of the electrons alone, at long wavelengths", "birefringence": "of the electrons alone, at long wavelengths; in size"}, "caution": "Some of these results are doubtful; see the notes after them.", "values": {"electronic permittivity": 6.81, "refractive index": 2.61, "birefringence": 0.217}, "details": {"electronic permittivity": "a mean over directions, with 7.18 along a and 6.06 along c of the calculated I4_1/a cell", "refractive index": "a mean over directions, with 2.68 along a and 2.46 along c of the calculated I4_1/a cell"}, "vCPU_hours": 0.32, "longest_run": "Our DFT code, RPBE DFPT Γ-point phonons with their ground state (12 atoms, 432 k-points): 49 s on 16 vCPUs (Intel Xeon)", "notes_on_the_results": {"notes": ["The static permittivity is too unsure to count as a result. A polar vibration, at 14i cm⁻¹, is too near zero to tell whether the crystal would distort, since for such a vibration a real frequency under 27 cm⁻¹ can't be told from an imaginary one.", "Other imaginary ones lie at 14i cm⁻¹."]}}], "GGAs with dispersion forces": [{"method": "PBE+D3", "program": "our DFT code", "structure_from": "PBE+D3", "calculation": "the dielectric response", "qualified_as": {"refractive index": "of the electrons alone, at long wavelengths", "birefringence": "of the electrons alone, at long wavelengths; in size"}, "values": {"static permittivity": 55.9, "electronic permittivity": 7.03, "refractive index": 2.65, "birefringence": 0.219}, "details": {"static permittivity": "a mean over directions, with 52.8 along a and 61.9 along c of the calculated I4_1/a cell", "electronic permittivity": "a mean over directions, with 7.41 along a and 6.27 along c of the calculated I4_1/a cell", "refractive index": "a mean over directions, with 2.72 along a and 2.5 along c of the calculated I4_1/a cell"}, "vCPU_hours": 0.33, "longest_run": "Our DFT code, PBE+D3 DFPT Γ-point phonons, permittivity and Born charges with their ground state (12 atoms, 128 k-points, 128-point k-mesh for the field's response in a reduced basis): 74 s on 16 vCPUs (AMD EPYC)"}, {"method": "revPBE+D3", "program": "our DFT code", "structure_from": "revPBE+D3", "calculation": "the dielectric response", "qualified_as": {"refractive index": "of the electrons alone, at long wavelengths", "birefringence": "of the electrons alone, at long wavelengths; in size"}, "values": {"static permittivity": 54.5, "electronic permittivity": 6.99, "refractive index": 2.64, "birefringence": 0.218}, "details": {"static permittivity": "a mean over directions, with 51.7 along a and 60 along c of the calculated I4_1/a cell", "electronic permittivity": "a mean over directions, with 7.37 along a and 6.23 along c of the calculated I4_1/a cell", "refractive index": "a mean over directions, with 2.71 along a and 2.5 along c of the calculated I4_1/a cell"}, "vCPU_hours": 0.25, "longest_run": "Our DFT code, revPBE+D3 DFPT Γ-point phonons with their ground state (12 atoms, 432 k-points): 39 s on 16 vCPUs (Intel Xeon)"}], "meta-GGAs": [{"method": "r²SCAN", "program": "our DFT code", "structure_from": "r²SCAN", "calculation": "the dielectric response", "qualified_as": {"refractive index": "of the electrons alone, at long wavelengths", "birefringence": "of the electrons alone, at long wavelengths; in size"}, "values": {"static permittivity": 74.9, "electronic permittivity": 6.46, "refractive index": 2.54, "birefringence": 0.201}, "details": {"static permittivity": "a mean over directions, with 67 along a and 90.6 along c of the calculated I4_1/a cell", "electronic permittivity": "a mean over directions, with 6.79 along a and 5.78 along c of the calculated I4_1/a cell", "refractive index": "a mean over directions, with 2.61 along a and 2.4 along c of the calculated I4_1/a cell"}, "vCPU_hours": 0.26, "longest_run": "Our DFT code, r²SCAN DFPT Γ-point phonons with their ground state (12 atoms, 432 k-points): 34 s on 16 vCPUs (AMD EPYC)"}, {"method": "r²SCAN", "program": "VASP 6.6.1", "structure_from": "r²SCAN", "calculation": "the dielectric response", "qualified_as": {"static permittivity": "with our DFT code's ε∞"}, "notes": ["The repeat took the electronic permittivity from our DFT code, so it doesn't test that."], "values": {"static permittivity": 68.0}, "details": {"static permittivity": "a mean over directions, with 61.6 along a and 80.6 along c of the calculated I4_1/a cell"}}, {"method": "r²SCAN", "program": "our DFT code", "structure_from": "r²SCAN+rVV10", "calculation": "the dielectric response", "qualified_as": {"refractive index": "of the electrons alone, at long wavelengths", "birefringence": "of the electrons alone, at long wavelengths; in size"}, "values": {"electronic permittivity": 6.51, "refractive index": 2.55, "birefringence": 0.202}, "details": {"electronic permittivity": "a mean over directions, with 6.85 along a and 5.83 along c of the calculated I4_1/a cell", "refractive index": "a mean over directions, with 2.62 along a and 2.42 along c of the calculated I4_1/a cell"}, "vCPU_hours": 0.23, "longest_run": "Our DFT code, r²SCAN+rVV10 finite-difference Γ-point phonons with their ground state (12 atoms, 128 k-points): 45 s on 16 vCPUs (AMD EPYC)", "time_is_shared_with": ["r²SCAN+rVV10"]}, {"method": "r²SCAN", "program": "our DFT code", "structure_from": "r²SCAN+D4", "calculation": "the dielectric response", "qualified_as": {"refractive index": "of the electrons alone, at long wavelengths", "birefringence": "of the electrons alone, at long wavelengths; in size"}, "values": {"electronic permittivity": 6.49, "refractive index": 2.55, "birefringence": 0.202}, "details": {"electronic permittivity": "a mean over directions, with 6.83 along a and 5.81 along c of the calculated I4_1/a cell", "refractive index": "a mean over directions, with 2.61 along a and 2.41 along c of the calculated I4_1/a cell"}, "vCPU_hours": 0.7, "longest_run": "Our DFT code, r²SCAN+D4 finite-difference Γ-point phonons with their ground state (12 atoms, 128 k-points): 2.3 min on 16 vCPUs (Intel Xeon)", "time_is_shared_with": ["r²SCAN+D4"]}, {"method": "r²SCAN+D3", "program": "our DFT code", "structure_from": "r²SCAN+D3", "calculation": "the dielectric response", "qualified_as": {"refractive index": "of the electrons alone, at long wavelengths", "birefringence": "of the electrons alone, at long wavelengths; in size"}, "values": {"static permittivity": 61.3, "electronic permittivity": 6.5, "refractive index": 2.55, "birefringence": 0.203}, "details": {"static permittivity": "a mean over directions, with 57.6 along a and 68.7 along c of the calculated I4_1/a cell", "electronic permittivity": "a mean over directions, with 6.84 along a and 5.82 along c of the calculated I4_1/a cell", "refractive index": "a mean over directions, with 2.62 along a and 2.41 along c of the calculated I4_1/a cell"}, "vCPU_hours": 0.4, "longest_run": "Our DFT code, r²SCAN+D3 DFPT Γ-point phonons with their ground state (12 atoms, 432 k-points): 50 s on 16 vCPUs (Intel Xeon)"}, {"method": "r²SCAN+D4", "program": "our DFT code", "structure_from": "r²SCAN+D4", "calculation": "the dielectric response", "values": {"static permittivity": 65.8}, "details": {"static permittivity": "a mean over directions, with 60.8 along a and 75.7 along c of the calculated I4_1/a cell"}, "vCPU_hours": 0.7, "longest_run": "Our DFT code, r²SCAN+D4 finite-difference Γ-point phonons with their ground state (12 atoms, 128 k-points): 2.3 min on 16 vCPUs (Intel Xeon)", "time_is_shared_with": ["r²SCAN"]}, {"method": "r²SCAN+rVV10", "program": "our DFT code", "structure_from": "r²SCAN+rVV10", "calculation": "the dielectric response", "values": {"static permittivity": 58.1}, "details": {"static permittivity": "a mean over directions, with 55.2 along a and 63.9 along c of the calculated I4_1/a cell"}, "vCPU_hours": 0.23, "longest_run": "Our DFT code, r²SCAN+rVV10 finite-difference Γ-point phonons with their ground state (12 atoms, 128 k-points): 45 s on 16 vCPUs (AMD EPYC)", "time_is_shared_with": ["r²SCAN"]}], "functionals with a Hubbard U": [{"method": "PBE+U", "program": "our DFT code", "structure_from": "PBE+U", "calculation": "the dielectric response", "qualified_as": {"refractive index": "of the electrons alone, at long wavelengths", "birefringence": "of the electrons alone, at long wavelengths; in size"}, "values": {"static permittivity": 83.5, "electronic permittivity": 6.91, "refractive index": 2.63, "birefringence": 0.209}, "details": {"static permittivity": "a mean over directions, with 70.8 along a and 109 along c of the calculated I4_1/a cell", "electronic permittivity": "a mean over directions, with 7.27 along a and 6.18 along c of the calculated I4_1/a cell", "refractive index": "a mean over directions, with 2.7 along a and 2.49 along c of the calculated I4_1/a cell"}, "vCPU_hours": 0.55, "longest_run": "Our DFT code, PBE+U DFPT Γ-point phonons, permittivity and Born charges with their ground state (12 atoms, 128 k-points, 128-point k-mesh for the field's response in a reduced basis): 2.0 min on 16 vCPUs (AMD EPYC)"}], "hybrid functionals": [{"method": "B3LYP", "program": "our DFT code", "structure_from": "B3LYP", "calculation": "the dielectric response", "qualified_as": {"refractive index": "of the electrons alone, at long wavelengths", "birefringence": "of the electrons alone, at long wavelengths; in size"}, "caution": "Some of these results are doubtful; see the notes after them.", "values": {"electronic permittivity": 5.85, "refractive index": 2.42, "birefringence": 0.175}, "details": {"electronic permittivity": "a mean over directions, with 6.13 along a and 5.29 along c of the calculated I4_1/a cell", "refractive index": "a mean over directions, with 2.48 along a and 2.3 along c of the calculated I4_1/a cell"}, "vCPU_hours": 2.4, "longest_run": "Our DFT code, B3LYP DFPT Γ-point phonons with their ground state (12 atoms, 32 k-points): 5.7 min on 16 vCPUs (AMD EPYC)", "notes_on_the_results": {"notes": ["The static permittivity is too unsure to count as a result. A polar vibration, at 12i cm⁻¹, is too near zero to tell whether the crystal would distort, since for such a vibration a real frequency under 28 cm⁻¹ can't be told from an imaginary one.", "Other imaginary ones lie at 12i and 9i cm⁻¹."]}}, {"method": "HSE06", "program": "our DFT code", "structure_from": "HSE06", "calculation": "the dielectric response", "qualified_as": {"refractive index": "of the electrons alone, at long wavelengths", "birefringence": "of the electrons alone, at long wavelengths; in size"}, "caution": "Some of these results are doubtful; see the notes after them.", "values": {"electronic permittivity": 5.88, "refractive index": 2.43, "birefringence": 0.17}, "details": {"electronic permittivity": "a mean over directions, with 6.15 along a and 5.34 along c of the calculated I4_1/a cell", "refractive index": "a mean over directions, with 2.48 along a and 2.31 along c of the calculated I4_1/a cell"}, "vCPU_hours": 1.8, "longest_run": "Our DFT code, HSE06 DFPT permittivity and Born charges with their ground state (12 atoms, 32 k-points): 3.9 min on 16 vCPUs (AMD EPYC)", "notes_on_the_results": {"notes": ["The static permittivity is too unsure to count as a result. It rests on a polar vibration so soft, at 34 cm⁻¹, that a small error in the forces would change it by more than a fifth."]}}, {"method": "HSE06+D3", "program": "our DFT code", "structure_from": "HSE06+D3", "calculation": "the dielectric response", "qualified_as": {"refractive index": "of the electrons alone, at long wavelengths", "birefringence": "of the electrons alone, at long wavelengths; in size"}, "caution": "Some of these results are doubtful; see the notes after them.", "values": {"static permittivity": 71.5, "electronic permittivity": 5.96, "refractive index": 2.44, "birefringence": 0.171}, "details": {"static permittivity": "a mean over directions, with 66.6 along a and 81.5 along c of the calculated I4_1/a cell", "electronic permittivity": "a mean over directions, with 6.24 along a and 5.41 along c of the calculated I4_1/a cell", "refractive index": "a mean over directions, with 2.5 along a and 2.33 along c of the calculated I4_1/a cell"}, "vCPU_hours": 1.6, "longest_run": "Our DFT code, HSE06 DFPT permittivity and Born charges with their ground state (12 atoms, 32 k-points): 3.0 min on 16 vCPUs (AMD EPYC)"}, {"method": "HSEsol", "program": "our DFT code", "structure_from": "HSEsol", "calculation": "the dielectric response", "qualified_as": {"refractive index": "of the electrons alone, at long wavelengths", "birefringence": "of the electrons alone, at long wavelengths; in size"}, "caution": "Some of these results are doubtful; see the notes after them.", "values": {"static permittivity": 81.1, "electronic permittivity": 6.02, "refractive index": 2.45, "birefringence": 0.172}, "details": {"static permittivity": "a mean over directions, with 74.1 along a and 95.1 along c of the calculated I4_1/a cell", "electronic permittivity": "a mean over directions, with 6.3 along a and 5.46 along c of the calculated I4_1/a cell", "refractive index": "a mean over directions, with 2.51 along a and 2.34 along c of the calculated I4_1/a cell"}, "vCPU_hours": 5.1, "longest_run": "Our DFT code, HSEsol DFPT Γ-point phonons with their ground state (12 atoms, 32 k-points): 15 min on 16 vCPUs (Intel Xeon)"}, {"method": "PBE0", "program": "our DFT code", "structure_from": "PBE0", "calculation": "the dielectric response", "qualified_as": {"refractive index": "of the electrons alone, at long wavelengths", "birefringence": "of the electrons alone, at long wavelengths; in size"}, "caution": "Some of these results are doubtful; see the notes after them.", "values": {"electronic permittivity": 5.83, "refractive index": 2.42, "birefringence": 0.168}, "details": {"electronic permittivity": "a mean over directions, with 6.1 along a and 5.3 along c of the calculated I4_1/a cell", "refractive index": "a mean over directions, with 2.47 along a and 2.3 along c of the calculated I4_1/a cell"}, "vCPU_hours": 3.0, "longest_run": "Our DFT code, PBE0 DFPT Γ-point phonons with their ground state (12 atoms, 32 k-points): 7.3 min on 16 vCPUs (AMD EPYC)", "notes_on_the_results": {"notes": ["The static permittivity is too unsure to count as a result. It rests on a polar vibration so soft, at 36 cm⁻¹, that a small error in the forces would change it by more than a fifth."]}}, {"method": "r²SCAN with independent particles and HSE06's gap", "program": "our DFT code", "structure_from": "r²SCAN", "calculation": "an absorption spectrum", "qualified_as": {"electronic permittivity": "a mean over directions"}, "values": {"electronic permittivity": 6.11}, "vCPU_hours": 0.22, "longest_run": "Our DFT code, r²SCAN single point with independent-particle optics (12 atoms, 128 k-points, 45 empty bands): 1.9 min on 4 vCPUs (AMD EPYC)", "time_is_shared_with": ["r²SCAN with independent particles and HSE06's gap, at 589 nm", "r²SCAN with independent particles and HSE06's gap, at long wavelengths"]}, {"method": "r²SCAN with independent particles and HSE06's gap, at 589 nm", "program": "our DFT code", "structure_from": "r²SCAN", "calculation": "an absorption spectrum", "qualified_as": {"refractive index": "a mean over directions", "birefringence": "in size"}, "values": {"refractive index": 2.61, "birefringence": 0.21}, "vCPU_hours": 0.22, "longest_run": "Our DFT code, r²SCAN single point with independent-particle optics (12 atoms, 128 k-points, 45 empty bands): 1.9 min on 4 vCPUs (AMD EPYC)", "time_is_shared_with": ["r²SCAN with independent particles and HSE06's gap", "r²SCAN with independent particles and HSE06's gap, at long wavelengths"]}, {"method": "r²SCAN with independent particles and HSE06's gap, at long wavelengths", "program": "our DFT code", "structure_from": "r²SCAN", "calculation": "an absorption spectrum", "qualified_as": {"refractive index": "a mean over directions", "birefringence": "in size"}, "values": {"refractive index": 2.47, "birefringence": 0.155}, "vCPU_hours": 0.22, "longest_run": "Our DFT code, r²SCAN single point with independent-particle optics (12 atoms, 128 k-points, 45 empty bands): 1.9 min on 4 vCPUs (AMD EPYC)", "time_is_shared_with": ["r²SCAN with independent particles and HSE06's gap", "r²SCAN with independent particles and HSE06's gap, at 589 nm"]}, {"method": "r²SCAN0", "program": "our DFT code", "structure_from": "r²SCAN0", "calculation": "the dielectric response", "qualified_as": {"refractive index": "of the electrons alone, at long wavelengths", "birefringence": "of the electrons alone, at long wavelengths; in size"}, "caution": "Some of these results are doubtful; see the notes after them.", "values": {"electronic permittivity": 5.62, "refractive index": 2.37, "birefringence": 0.161}, "details": {"electronic permittivity": "a mean over directions, with 5.87 along a and 5.12 along c of the calculated I4_1/a cell", "refractive index": "a mean over directions, with 2.42 along a and 2.26 along c of the calculated I4_1/a cell"}, "vCPU_hours": 2.2, "longest_run": "Our DFT code, r²SCAN0 DFPT Γ-point phonons with their ground state (12 atoms, 32 k-points): 4.7 min on 16 vCPUs (AMD EPYC)", "notes_on_the_results": {"notes": ["The static permittivity is too unsure to count as a result. It rests on a polar vibration so soft, at 39 cm⁻¹, that a small error in the forces would change it by more than a fifth."]}}, {"method": "r²SCANh", "program": "our DFT code", "structure_from": "r²SCANh", "calculation": "the dielectric response", "qualified_as": {"refractive index": "of the electrons alone, at long wavelengths", "birefringence": "of the electrons alone, at long wavelengths; in size"}, "caution": "Some of these results are doubtful; see the notes after them.", "values": {"static permittivity": 93.9, "electronic permittivity": 6.05, "refractive index": 2.46, "birefringence": 0.18}, "details": {"static permittivity": "a mean over directions, with 81 along a and 120 along c of the calculated I4_1/a cell", "electronic permittivity": "a mean over directions, with 6.34 along a and 5.47 along c of the calculated I4_1/a cell", "refractive index": "a mean over directions, with 2.52 along a and 2.34 along c of the calculated I4_1/a cell"}, "vCPU_hours": 2.2, "longest_run": "Our DFT code, r²SCANh DFPT Γ-point phonons with their ground state (12 atoms, 32 k-points): 5.2 min on 16 vCPUs (AMD EPYC)"}]}, "notes_on_the_results": {"notes_on_several_methods": [{"methods": ["B3LYP", "HSE06", "HSE06+D3", "HSEsol", "PBE0", "r²SCAN0", "r²SCANh"], "note": "The field's k-mesh was a little too coarse. So the response is corrected by two thirds of the change that r²SCAN shows from that mesh to a converged one, since HSE06's electronic permittivity changed by about that share in our tests."}]}}